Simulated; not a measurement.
{"formula": "TiRhSb", "space_group": "F-43m", "property": "surface energy and band edges", "of": {"face": "(1 0 0)", "termination": "half a plane of Rh, with TiSb at 1.53 Å beneath it as cut"}, "method": {"name": "r²SCAN on a slab, with HSE06 for the band edges that are marked so", "program": "dft", "known_error": "In our tests on ten faces, ionisation energies were on average 0.4 eV off in HSE06 and 0.8 in r²SCAN, and up to 1.1 and 1.7 too low (MgO), and seven faces' affinities 0.3 and 0.4 eV off on average, and up to 0.9 and 1.2; the surface energy is untested."}, "notes": ["The band edges given are the crystal's own.", "The surface stress is rough: in our test on one face of a metal, it went from 0.8 to 1.9 N/m with the mesh and the thickness.", "The cut leaves half of one plane on each side, and a face that ends in a whole plane can have very different values.", "The cut breaks 10.7 Rh–Sb (2.64 Å), 10.7 Ti–Rh (2.64 Å) and 10.7 Ti–Sb (3.05 Å) bonds per nm², for the two new faces together.", "The slab is bare and stoichiometric. A learned potential (PET-OMat) chose its cut and starting positions, from which r²SCAN relaxed it, with its middle held. A reconstruction may have been missed.", "The values leave out spin–orbit coupling."], "caution": "Some of these results are doubtful; see the notes after them.", "structure": {"cell": {"a": 6.105}, "sites": [["Ti", "4a", 0, 0, 0], ["Rh", "4c", 0.25, 0.25, 0.25], ["Sb", "4b", 0.5, 0.5, 0.5]], "relaxed_in": "r²SCAN", "starting_structure": "a calculated one from the Materials Cloud three-dimensional crystals database, as copied in the data set Massive Atomic Diversity", "slab": {"atoms": 42, "thickness_A": 21.4, "surface_cell": {"a": 6.1, "b": 6.1, "gamma": 90.0}}}, "values": {"surface_energy_J_per_m2": 1.81, "ionisation_energy_eV": 4.36, "electron_affinity_eV": 3.42, "ionisation_energy_hse06_eV": 4.53, "electron_affinity_hse06_eV": 3.04, "work_function_eV": 3.83, "gap_at_face_eV": 0.0, "tensile_surface_stress_averaged_over_directions_N_per_m": 1.6, "outer_atoms_move_out_from_slab_middle_A": {"Rh": -0.36}}, "ground_state": {"method": "r²SCAN", "program": "dft", "energy_above_hull_meV_per_atom": 0, "magnetic_order": "none"}, "notes_on_the_results": {"notes": ["The face has states of its own at the Fermi level. Moments or a larger reconstruction could open a gap and lower the energy.", "The band edges in HSE06 rest on its gap for the crystal, of 1.48 eV. In our tests on eight semiconductors of Ru or Ir, HSE06's gaps were 0.3 eV wider than measured on average, and r²SCAN's were the nearer in six.", "HSE06 was run on a mesh that is coarse for a slab with no gap, so its band edges are less sure.", "Another cut of this face gives 1.95 J/m², as the mean of its two sides.", "The remaining notes are on the crystal's structure and ground state.", "Without spin–orbit coupling, a narrow gap in r²SCAN of a compound of Sb, Te, Hg or Tl can be too wide as well as too narrow."]}, "run_times": {"this_property": ["The learned potential PET-OMat, first guess at the structure, which DFT may not use (3 atoms): 10 s on 4 vCPUs (AMD EPYC).", "The learned potential PET-OMat, screening and relaxations of candidate slabs, 3 runs (at most 128 atoms): from 20 s (1 face) to 91 s (7 faces) on 16 vCPUs (AMD EPYC), summing to 2.4 min.", "r²SCAN relaxation in a fixed cell, 6 runs (cell with vacuum): from 14 s (12 atoms, 36 k-points, 4 steps) to 1.9 min (15 atoms, 81 k-points, 4 steps) on 4 vCPUs, summing to 4.6 min.", "r²SCAN relaxation in a fixed cell, 4 runs (cell with vacuum): from 31 s (18 atoms, 81 k-points, 4 steps) to 1.7 min (42 atoms, 36 k-points, 2 steps) on 16 vCPUs (Intel Xeon), summing to 3.5 min.", "r²SCAN relaxation in a fixed cell (30 atoms, 36 k-points, cell with vacuum, 4 steps): 4 s on one H100 GPU.", "r²SCAN single point, 16 runs: from 13 s (3 atoms, 490 k-points) to 2.4 min (30 atoms, 81 k-points, cell with vacuum) on 4 vCPUs, summing to 12 min.", "r²SCAN single point, 6 runs (cell with vacuum): from 13 s (18 atoms, 169 k-points) to 94 s (42 atoms, 81 k-points) on 16 vCPUs, summing to 4.0 min.", "r²SCAN single point with band energies, 2 runs (cell with vacuum): 67 s (30 atoms, 35 k-points, bands at 26 k-points) and 2.4 min (42 atoms, 81 k-points, bands at 16 k-points) on 16 vCPUs (Intel Xeon).", "r²SCAN single point with band energies (3 atoms, 7×7×7 k-mesh, bands at 1 k-point): 5 s on 4 vCPUs (Intel Xeon).", "HSE06 single point with band energies (3 atoms, 7×7×7 k-mesh, bands at 3 k-points): 24 s on 16 vCPUs (Intel Xeon).", "HSE06 single point, 4 runs (cell with vacuum): from 52 s (21 atoms, 12 k-points) to 4.0 min (30 atoms, 16 k-points) on 16 vCPUs (Intel Xeon), summing to 7.0 min.", "Together these used 6.7 vCPU-hours and 4 s of an H100.", "These runs were for 4 cuts of its faces together."]}}